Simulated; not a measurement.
{"formula": "Sc2TaRu3", "space_group": "Cmmm", "property": "electric field gradients and quadrupole couplings", "method": {"name": "r²SCAN", "program": "dft", "known_error": "In our tests on 74 crystals, 83 quadrupole couplings of various elements lay typically 10% from the measured ones, and within 25% four times in five, though small ones can be far off."}, "notes": ["The gradients are for atoms at rest. Vzz is the tensor's principal value of largest size. A coupling is the size of eQVzz/h, for the isotope's tabulated quadrupole moment Q (Stone, IAEA, INDC(NDS)-0833, 2021). A site's number counts its element's sites in the structure's order.", "Spin–orbit coupling is left out, which can move the gradients at and beside Ta. In our tests it moved some heavy elements' by next to nothing, and Bi's in Bi₂Se₃ by over half."], "caution": "Some of these results are doubtful; see the notes after them.", "structure": {"cell": {"a": 4.491, "b": 13.461, "c": 6.379}, "sites": [["Sc", "2a", 0, 0, 0], ["Sc", "2d", 0, 0, 0.5], ["Sc", "4i", 0, 0.3337, 0], ["Ta", "4j", 0, 0.3346, 0.5], ["Ru", "4l", 0, 0.5, 0.2586], ["Ru", "8n", 0, 0.1699, 0.2617]], "relaxed_in": "r²SCAN", "starting_structure": "a guess, made by putting other elements into another crystal's structure, and relaxing or resizing it with learned potentials"}, "values": {"sites": {"Sc1": {"Vzz_1e21_V_per_m2": -0.63, "asymmetry": 0.18, "Vzz_axis": "along a", "isotope": "45Sc", "quadrupole_coupling_size_MHz": 3.36, "highest_NQR_line_MHz": 0.719}, "Sc2": {"Vzz_1e21_V_per_m2": 0.74, "asymmetry": 0.32, "Vzz_axis": "along c", "isotope": "45Sc", "quadrupole_coupling_size_MHz": 3.96, "highest_NQR_line_MHz": 0.84}, "Sc3": {"Vzz_1e21_V_per_m2": 0.38, "asymmetry": 0.74, "Vzz_axis": "along a", "isotope": "45Sc", "quadrupole_coupling_size_MHz": 2.04, "highest_NQR_line_MHz": 0.412}, "Ta": {"Vzz_1e21_V_per_m2": null}, "Ru1": {"Vzz_1e21_V_per_m2": -1.08, "asymmetry": 0.45, "isotope": "101Ru", "quadrupole_coupling_size_MHz": 12.0, "highest_NQR_line_MHz": 3.46}, "Ru2": {"Vzz_1e21_V_per_m2": -0.56, "asymmetry": 0.79, "isotope": "101Ru", "quadrupole_coupling_size_MHz": 6.26, "highest_NQR_line_MHz": 1.71}}}, "ground_state": {"method": "r²SCAN", "program": "dft", "energy_above_hull_meV_per_atom": 0, "magnetic_order": "none"}, "notes_on_the_results": {"notes": ["In 10²¹ V/m², Vzz comes out as +0.69 (asymmetry 0.26) at Ta. That isn't given as a value, since it changes much with the k-points.", "At Sc1, a coarser mesh of k-points changes the gradient by 9%.", "At Sc3, a coarser mesh of k-points changes the gradient by 23%.", "At Ru1 and Ru2, a coarser mesh of k-points may change the gradient by up to a quarter, or by 0.04 × 10²¹ V/m² where it is small.", "The remaining notes are on the crystal's structure and ground state.", "Learned potentials relaxed some other structures of this formula and put them higher, and DFT didn't calculate them, so one may still be lower."]}, "run_times": {"this_property": ["r²SCAN single point with electric field gradients, 2 runs (12 atoms): 13 s (480 k-points) and 24 s (960 k-points) on 16 vCPUs."]}}